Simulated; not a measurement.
{"property": "capture of carriers at a defect's level", "host": "α-quartz SiO₂", "formula": "SiO2", "space_group": "P3_221", "defect": "As on a site of O", "symbol": "As_O", "level": "(+2/+1)", "method": "Every value is calculated by DFT, and not measured, in our plane-wave PAW DFT code. Each is under its method's name: the screened hybrid HSE06; DD-r²SCAN, which is r²SCAN with a share of 1/ε∞ = 0.417 of unscreened exact exchange; the middle-range hybrid HISS; or plain r²SCAN, whose gap is too narrow. The cell has 144 sites, on r²SCAN's lattice, with one mean-value k-point and smooth cutoffs centred on 510 eV (HSE06 and HISS) and 540 eV (DD-r²SCAN and r²SCAN). Each charge's start came from a search of many sites, shapes and spins in r²SCAN and HSE06, or from further HSE06 relaxations that bettered it. HSE06 relaxed those starts. To find two states that a downhill path joins, one charge's structure is then given the other charge and relaxed. Each method relaxed both states at those spins, and followed each along the line through the minima, with closed shells kept unpolarised. Lower electronic states were searched for at both minima's structures, and not at the other points. The points take a looser SCF tolerance than the default, which moved a test's energy by under 0.2 meV. Where the carrier leaves its orbital on the defect, the difference of the two curves is extended as a straight line. Levels have Kumagai and Oba's correction (Phys. Rev. B 89, 195205), and count from that method's own band edges. The ions beyond the cell are added, as a second vibration that a point charge displaces, to the relaxation energies, Huang–Rhys factors, light, barriers and cross-sections. Cross-sections follow Alkauskas, Yan and Van de Walle (Phys. Rev. B 90, 075202), on each method's anharmonic curves. All take HSE06's electron–phonon coupling with the bands within 26 meV of the edge, uncorrected for the cell's charge, and a point charge's Sommerfeld factor at HSE06's harmonic mean mass. That analysis is by our own code. There is no spin–orbit coupling, dispersion term, vibrational entropy or narrowing of the gap by vibrations.", "lab_check": {"result": "This kind missed most of the marks that were set before it was compared with measurements. Only its levels passed. The figures are HSE06's, mostly for Si, Ge and GaN, and no gate oxide or silicon nitride was checked.", "levels": "Passed in HSE06 and DD-r²SCAN, and missed in the other two. 55 of 57 were found, and missed by 0.13 eV on average (10% of the gap), and by up to 0.67. DD-r²SCAN's missed by 0.13, HISS's by 0.18 and r²SCAN's by 0.28. Differences within a host missed by 0.14 eV, which is 90% of their mean size, though those over 0.2 eV had the right sign in 93% of pairs. The only three in oxides (Ga₂O₃ and ZnO) were all about 0.4 eV too shallow (34 to 71% of their depth). HSE06's gaps of GaN and AlN are 8% too narrow, and the other hybrids' 5 to 16% too wide. Oxides' gaps may be further off.", "relaxation_energies": "Missed. 20 were too large by 0.17 eV on average (53% of the measured mean), as an offset and not a factor, and the other hybrids' were larger still. In GaN about 0.07 eV of that comes from how the measured ones are defined. Changes within a host were good to 28%, and those over 0.1 eV had the right sign in 96% of pairs. Ten phonon energies were 37% too low, largely as they leave out the ions beyond the cell.", "light": "Missed. All 16 energies were too low, by 0.45 eV on average (17%; DD-r²SCAN's missed by 12% and HISS's by 11%) and by up to 1.3 in ZnO, though changes over 0.2 eV within a host all had the right sign. Ten widths in GaN were within 11% on average, but their order was unreliable.", "cross_sections": "Missed badly. 30 of 44 got a value. The 16 that release under three times their relaxation energy were off by a median factor of 10, and by up to 10⁵. The other 14 were off by a median factor of about 6,000, and by up to 10¹⁰ or more, nearly all too low, as were all 7 at attractive centres.", "barriers": "Missed. The cross-sections' own had a value for only 11, which missed by 0.02 eV on average, or as much as their size. Of the 16 classical barriers on the curves, 8 were under 0.1 eV, and the rest were 0.12 to 2.3 eV. So a high barrier or a small cross-section here doesn't show that the real capture is slow."}, "known_error": "A random sample, of 69 levels of 25 defects, was repeated in HSE06 in a cell about twice as large, at one k-point. In gaps over 2 eV the levels moved by 0.3% of the gap on average, the relaxation energies by 1.5% of their mean and the barriers by 5% of theirs. In narrower gaps those were 1.3%, 7% and 27%, the last mostly in a few cases. Cross-sections typically moved under twofold, but at worst by over 10⁵ (in Ge). By the later, fuller set of those repeats, about one in nine distances between the minima, and one in seven Huang–Rhys factors, moved by 10% or more. Searching 26 crossings in all coordinates changed their barriers by about 20% of their mean, and lowered 5 by over 0.1 eV. In a small cell, VASP's HSE06 repeated 172 sums of the two relaxation energies to 0.3% of their mean in the wider gaps, and to 0.5% in the narrower. In one more it ended in another electronic state, and was 55% higher. A barrier that rests on an extended curve is rough. Searching 47 defects again, with three times the random moves, found a state that was over 0.1 eV lower at 5 of their 154 stable charges (3%), all in oxides.", "definitions": "Q is the mass-weighted distance along the straight line from the higher charge's minimum (x = 0) to the lower's (x = 1). A charge's relaxation energy is its energy at the other's structure above its own minimum. Its phonon energy is from the cell's curvature along Q about that minimum, and its Huang–Rhys factor counts the phonons in its relaxation. A barrier on the curves is the least classical energy at which the two states meet, with the carrier at its band's edge. Tunnelling or a crossing off the line can make a real activation energy far lower, and a repulsive centre's field adds to it. Marcus's is (released − λ)²/4λ, for the mean relaxation energy λ, where the two are within twofold. A capture is inverted if it releases more than the final charge's relaxation energy. Light's energies are vertical ones, between the level and that band's edge. They're given where they lie in the gap and both charges keep the carrier on the defect, and don't show that it glows. A width is at half height, for a Gaussian. It takes one vibration along the line for all those in the cell, and so is narrower than they would give wherever soft and stiff ones both take part. A cross-section is for direct capture by many phonons alone, into one final structure, and is the coefficient over √(3kT/m), with the density-of-states mass. It leaves out capture through excited or hydrogen-like states, other vibrations, Auger capture and light, so a real one can be far larger. The carrier is taken to be in its band, though many oxides trap holes by themselves. A host's atom between the sites, with an empty site beside it, has sometimes just swung aside by about 1 Å, with its bonds whole. A small v is a vacancy.", "notes_with_values_in_HSE06_unless_they_name_another_method": ["Some of these results are doubtful; see the notes after them."], "band_gap_eV": {"HSE06": 7.82, "DD-r²SCAN": 10.58, "HISS": 8.97, "r²SCAN": 6.61}, "level_above_valence_band_eV": {"HSE06": 1.28, "DD-r²SCAN": 3.03, "HISS": 1.97, "r²SCAN": 0.48}, "distance_between_the_minima_u½Å": {"HSE06": 4.31, "DD-r²SCAN": 4.85, "HISS": 4.6, "r²SCAN": 4.25}, "longest_move_of_an_atom_Å": {"HSE06": 0.35, "DD-r²SCAN": 0.42, "HISS": 0.39, "r²SCAN": 0.34}, "part_of_each_relaxation_energy_from_ions_beyond_the_cell_eV": 0.33, "states": [{"charge": 2, "net_spin_μB": 1, "structure_in_HSE06": "One As lies between the sites, with 1 O at 1.94 Å and 2 Si at 2.37 to 2.46 Å.", "relaxation_energy_eV": {"HSE06": 1.33, "DD-r²SCAN": 1.52, "HISS": 1.47, "r²SCAN": 1.2}, "phonon_energy_meV": {"HSE06": 22, "DD-r²SCAN": 21, "HISS": 21, "r²SCAN": 21}, "Huang_Rhys_factor": {"HSE06": 48.0, "DD-r²SCAN": 60.0, "HISS": 56.0, "r²SCAN": 43.0}}, {"charge": 1, "net_spin_μB": 0, "structure_in_HSE06": "One As lies between the sites, with 1 O at 2.17 Å and 2 Si at 2.31 to 2.36 Å. A 2-fold site of O is empty, 1.00 Å from the As.", "relaxation_energy_eV": {"HSE06": 1.55, "DD-r²SCAN": 1.7, "HISS": 1.65, "r²SCAN": 1.48}, "phonon_energy_meV": {"HSE06": 24, "DD-r²SCAN": 23, "HISS": 24, "r²SCAN": 23}, "Huang_Rhys_factor": {"HSE06": 54.0, "DD-r²SCAN": 62.0, "HISS": 59.0, "r²SCAN": 52.0}}], "electron_capture": {"reaction": "As_O(+2) + e⁻ → As_O(+1)", "centre": "attractive", "energy_released_eV": {"HSE06": 6.54, "DD-r²SCAN": 7.55, "HISS": 7.01, "r²SCAN": 6.12}, "barrier_rests_on_an_extended_curve_in": "HSE06, DD-r²SCAN, HISS and r²SCAN", "barrier_on_the_curves_eV": {"HSE06": "over 2.5", "DD-r²SCAN": "over 2.5", "HISS": "over 2.5", "r²SCAN": "over 2.5"}, "Marcus's_barrier_eV": {"HSE06": "over 2.5", "DD-r²SCAN": "over 2.5", "HISS": "over 2.5", "r²SCAN": "over 2.5"}, "emitted_light_eV": {"HSE06": 4.98, "DD-r²SCAN": 5.85, "HISS": 5.35, "r²SCAN": 4.64}, "its_width_at_0_K_eV": {"HSE06": 0.62, "DD-r²SCAN": 0.61, "HISS": 0.62, "r²SCAN": 0.61}, "absorbed_light_that_frees_the_carrier_eV": {"DD-r²SCAN": 9.07, "HISS": 8.48}, "doubts_on_the_cross_section": "In HSE06 the capture releases over three times its relaxation energy, where one vibration gives far too little, and other routes usually take over. An attractive centre often captures much faster through its hydrogen-like states.", "direct_multiphonon_cross_section_at_300_K_cm²": {"HSE06": "under 1e-24", "DD-r²SCAN": "under 1e-24", "HISS": "under 1e-24", "r²SCAN": "under 1e-24"}, "in_HSE06": {"coupling_eV_per_u½Å": 0.044, "coupling_taken_at": "As_O(+1)", "Sommerfeld_factor_at_300_K": 51.0}}, "hole_capture": {"reaction": "As_O(+1) + h⁺ → As_O(+2)", "centre": "repulsive", "energy_released_eV": {"HSE06": 1.28, "DD-r²SCAN": 3.03, "HISS": 1.97, "r²SCAN": 0.48}, "barrier_on_the_curves_eV": {"HSE06": 0.0, "HISS": 0.05}, "Marcus's_barrier_eV": {"HSE06": 0.0, "DD-r²SCAN": 0.32, "HISS": 0.03, "r²SCAN": 0.14}, "emitted_light_eV": {"DD-r²SCAN": 1.51, "HISS": 0.49}, "its_width_at_0_K_eV": {"DD-r²SCAN": 0.59}, "absorbed_light_that_frees_the_carrier_eV": {"HSE06": 2.84, "DD-r²SCAN": 4.73, "HISS": 3.62, "r²SCAN": 1.96}, "no_cross_section": "No usable electron–phonon coupling was obtained."}, "agreement_between_methods": {"the_level_lies": {"in the gap's lower half": "HSE06, DD-r²SCAN, HISS and r²SCAN"}, "the_lower_barrier_on_the_curves_is": {"the hole's": "HSE06, DD-r²SCAN, HISS and r²SCAN"}, "the_electron's_capture_is": {"inverted": "HSE06, DD-r²SCAN, HISS and r²SCAN"}, "the_hole's_capture_is": {"not inverted": "HSE06 and r²SCAN", "inverted": "DD-r²SCAN and HISS"}, "range_of_λ_among_the_hybrids_as_percent_of_its_mean": 11}, "atoms_in_HSE06": {"orbital_that_takes_the_carrier": "By Löwdin's projections at x = 0.5 and one k-point, which can make like atoms differ, it has 70% on As1 (mostly p), and 0% on the half of the atoms that is furthest from the defect.", "bonds_and_near_distances_that_change_most_Å_from_+2_to_+1": ["As1–O1 1.937 → 2.168", "Si2–As1 2.464 → 2.361", "As1–Si1 2.371 → 2.312", "Si4–O1 1.762 → 1.703", "Si3–O1 1.770 → 1.719", "Si2–O3 1.576 → 1.609"], "columns": "atom | place at x = 0, in Å from the defect's middle | move to x = 1, in Å | moments at x = 0 and 1, in μB | Bader charges likewise", "nearest_atoms": ["As1 | 0.00 0.00 0.00 | -0.01 -0.16 0.31 | 0.69 0.00 | 0.06 -0.46", "O1 | -1.52 1.16 -0.28 | -0.08 0.04 0.05 | 0.02 0.00 | -1.51 -1.57", "Si1 | 1.95 1.10 0.78 | -0.02 -0.06 -0.10 | 0.04 0.00 | 3.20 3.13", "Si2 | 0.69 -1.87 -1.46 | 0.05 0.18 0.13 | 0.04 0.00 | 3.18 3.08", "O2 | -2.15 -0.03 1.91 | -0.23 -0.04 0.07 | 0.04 0.00 | -1.67 -1.68", "Si3 | -2.92 0.65 0.69 | -0.04 0.02 0.00 | 0.01 0.00 | 3.33 3.34", "O3 | 0.34 -3.05 -0.48 | 0.00 0.07 0.02 | 0.00 0.00 | -1.66 -1.66", "Si4 | -1.43 2.75 -1.03 | -0.03 -0.04 0.03 | 0.01 0.00 | 3.34 3.34"]}, "curves_in_HSE06": {"columns": "x | Q in u½Å | the cell's energy in eV above its own minimum, of As_O(+2) | of As_O(+1). Brackets mark a point that the curve leaves out, as one charge's electrons are changing their state there or before it, and a dash one that wasn't obtained.", "points": ["-1.49 | -6.41 | 2.614 | (6.472)", "-1.11 | -4.79 | 1.415 | 4.813", "-0.74 | -3.19 | 0.610 | 3.410", "-0.37 | -1.57 | 0.145 | 2.196", "0.00 | 0.00 | 0.000 | 1.221", "0.25 | 1.08 | 0.066 | 0.699", "0.50 | 2.15 | 0.260 | 0.314", "0.75 | 3.23 | 0.574 | 0.079", "1.00 | 4.31 | 1.001 | 0.000", "1.33 | 5.74 | 1.718 | 0.141", "1.69 | 7.26 | (2.607) | 0.599", "2.05 | 8.83 | – | 1.397", "2.44 | 10.49 | – | 2.595"]}, "host_crystal": {"primitive_cell_Å": ["4.9192 0.0000 0.0000", "-2.4596 4.2602 0.0000", "0.0000 0.0000 5.4160"], "supercell_matrix": [[-2, 1, 0], [-2, -3, 0], [2, 1, 2]], "nearest_image_Å": 13, "means_over_directions_in_r²SCAN": {"optical_permittivity": 2.4, "static_permittivity": 4.5, "mean_longitudinal_optical_phonon_meV": 124}, "masses_of_one_band_and_valley_in_HSE06": {"electron": {"density_of_states": 0.49, "harmonic_mean": 0.49}, "hole": {"density_of_states": 4.2, "harmonic_mean": 3.0}}}, "notes_on_the_results": {"notes_with_values_in_HSE06_unless_they_name_another_method": ["This As_O(+2) lies 0.84 eV above the lowest that was found at that charge, and so is metastable. The level between the two charges' lowest states is at 2.13 eV from the valence band's edge.", "A level that involves a strongly relaxed state can depend on the cell. "]}, "run_times": ["HSE06 relaxation and search for lower electronic states in our DFT code, 2 runs (144 atoms): 18 to 24 s each on one H200.", "HSE06 relaxation and search for lower electronic states in our DFT code, 2 runs (144 atoms): 18 to 22 s each on one H100.", "HSE06 in our DFT code: both charges' relaxations, the points of both curves, and the searches for lower electronic states (144 atoms): 113 s on one H100.", "HSE06 relaxation of the perfect supercell, and band edges in the primitive cell, in our DFT code (144 atoms): 15 s on one H200.", "HSE06 electron–phonon couplings with the band edges in our DFT code (144 atoms): 107 s on one H100.", "DD-r²SCAN in our DFT code: both charges' relaxations, the points of both curves, and the searches for lower electronic states (144 atoms): 248 s on one H100.", "DD-r²SCAN relaxation of the perfect supercell, and band edges in the primitive cell, in our DFT code (144 atoms): 14 s on one H200.", "HISS in our DFT code: both charges' relaxations, the points of both curves, and the searches for lower electronic states (144 atoms): 168 s on one H100.", "HISS relaxation of the perfect supercell, and band edges in the primitive cell, in our DFT code (144 atoms): 24 s on one H200.", "r²SCAN in our DFT code: both charges' relaxations, the points of both curves, and the searches for lower electronic states (144 atoms): 624 s on 32 vCPUs (Intel Xeon 6975P-C).", "r²SCAN relaxation of the perfect supercell, and band edges in the primitive cell, in our DFT code (144 atoms): 10 s on 32 vCPUs (AMD EPYC)."]}